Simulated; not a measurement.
{"formula": "NiRh4Ir5", "space_group": "P4/mmm", "property": "orbital make-up of the electronic states", "method": {"name": "r²SCAN, with Löwdin's projections of the states", "program": "our DFT code", "known_error": "In our tests on 61 crystals, our DFT code and VASP agreed within 0.05 eV on a centre and 1 point on a share nine times in ten, but another choice of orbitals often changes a share by 10 to 60% of itself, and typically moves a centre by 0.1 eV, or by 0.3 for an early metal's d and 0.7 for a metal's p."}, "notes": ["Our DFT code projects the states on free atoms' orbitals, made orthogonal by Löwdin's method, and our own script averages over energy, so counts and shares are approximate.", "A shell's centre is the mean energy of the middle 80% of its filled states, over all its element's atoms, and its marks are the means around their 10% and 90% points. Its count includes its share of the bonds, so a formally empty shell has one too.", "Energies are from the Fermi level, and states are counted down to −12 eV. A shell may have gaps between its marks, so its centre is a mean and needn't be a level. Weight in a distant band can pull a mark far out, and the centre too.", "Densities of states are of both spins, and are converged to about 5%, except beside narrow peaks and in dips. Those at the Fermi level are averaged over about 0.1 eV, so beside a steep edge they take in its tail.", "The rest of the states lies in shells that aren't named, such as most elements' outer s, or in no orbital, as between the atoms. Most metals' empty p shells aren't projected on, so their neighbours' counts and shares take in part of that weight.", "These states are calculated without spin–orbit coupling, which would split Ir 5d."], "structure": {"cell": {"a": 2.695, "c": 18.773}, "sites": [["Ni", "1a", 0, 0, 0], ["Rh", "2g", 0, 0, 0.1936], ["Rh", "2g", 0, 0, 0.398], ["Ir", "1d", 0.5, 0.5, 0.5], ["Ir", "2h", 0.5, 0.5, 0.092], ["Ir", "2h", 0.5, 0.5, 0.2957]], "relaxed_in": "r²SCAN", "starting_structure": "a calculated one from the Alexandria database"}, "values": {"filled_shells": {"Ni 3d": {"electrons_per_atom": 8.7, "centre_eV": -2.12, "lower_mark_eV": -4.5, "upper_mark_eV": -0.6}, "Rh 4d": {"electrons_per_atom": 8.1, "centre_eV": -3.43, "lower_mark_eV": -6.2, "upper_mark_eV": -0.9}, "Ir 5d": {"electrons_per_atom": 7.8, "centre_eV": -3.67, "lower_mark_eV": -6.3, "upper_mark_eV": -0.8}}, "states_at_the_fermi_level_per_eV_per_atom": 1.06, "mean_states_per_eV_per_atom_in_ranges_from_the_fermi_level": {"−1.5 to 0 eV": 1.16, "−0.3 to 0 eV": 1.04, "0 to 0.3 eV": 1.17, "0 to 1.5 eV": 1.02}, "shares_at_the_fermi_level_percent": {"Ir 5d": 48, "Rh 4d": 37, "Ni 3d": 10, "the rest": 5}, "states_at_the_fermi_level_per_eV_per_atom_of_its_element": {"Ni 3d": 1.04, "Rh 4d": 0.99, "Ir 5d": 1.02}}, "ground_state": {"method": "r²SCAN", "program": "our DFT code", "energy_above_hull_meV_per_atom": 26, "magnetic_order": "none"}, "notes_on_the_results": {"notes": ["Within 1.5 eV of the Fermi level the density of states, per eV and atom and averaged over about 0.1 eV, is highest (1.41) at +0.55 eV. Within 1.5 eV of the Fermi level it is lowest (0.33) at the upper end of that range."]}, "run_times": {"this_property": ["Our DFT code, r²SCAN single point with density of states (10 atoms, 507 k-points, 2,304-point k-mesh for the density of states): 37 s on 16 vCPUs (Intel Xeon)."]}}